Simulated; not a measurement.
{"formula": "Mg3MnRh3", "space_group": "R-3m", "property": "altermagnetism and spin splitting", "method": {"name": "r²SCAN", "program": "dft", "known_error": "Its classing of a given order agreed with a second analysis for all 137 antiferromagnets in our tests, so it is as sure as the calculated order and structure."}, "notes": ["These values belong to the calculated collinear order, which may well not be the real one, and another order would have others.", "The remaining notes are on the crystal's structure and ground state.", "r²SCAN can give a metal moments that are too large, or that the real one lacks, and can choose the wrong order."], "caution": "The crystal's structure or ground state is in some doubt; see the notes after the results.", "structure": {"cell": {"a": 8.616, "c": 5.353}, "sites": [["Mg", "9d", 0.5, 0, 0.5], ["Mn", "3b", 0, 0, 0.5], ["Rh", "9e", 0.5, 0, 0]], "relaxed_in": "r²SCAN", "starting_structure": "a calculated one from the Alexandria database"}, "values": {"is_altermagnet": false, "largest_spin_moment_within_a_sphere_μB": 4.03}, "ground_state": {"method": "r²SCAN", "program": "dft", "energy_above_hull_meV_per_atom": 51, "magnetic_order": "antiferromagnetic"}, "notes_on_the_results": {"notes": ["In the calculated order, spins are opposed in 1/3 of the Mn–Mn pairs at 5.28 Å and in all at 5.35 Å. The real crystal's pattern can be another.", "It isn't an altermagnet, since a translation takes one spin's atoms to the other's, which makes the two spins' bands the same at every k-point. None of the orders that were searched is one.", "The remaining notes are on the crystal's structure and ground state.", "A non-collinear magnetic order, of which none was calculated, is likely to be lower."]}}